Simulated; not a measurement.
{"formula": "Rb3MnCl7", "space_group": "P4/mbm", "property": "refractive index and optical absorption", "method": {"name": "r²SCAN+U+rVV10 by independent particles, moved to HSE06's gap, without excitons, local fields, phonons or spin–orbit coupling", "program": "dft", "known_error": "We have no test on magnets, and in our tests on 54 other crystals with direct gaps over 1.2 eV, it missed the refractive index measured below the gap by 3% on average."}, "notes": ["In a magnet one shift for all transitions is crude, and those within an ion's own shell, which colour many such crystals, are missing.", "The onsets share the error of HSE06's gap. In our tests on 44 magnetic insulators of 3d metals, HSE06 missed the measured gap, mostly an edge of absorption, by 0.7 eV on average, and was usually too wide.", "The remaining notes are on the crystal's structure and ground state.", "In our tests on five chlorides and bromides, the gap in r²SCAN with a U was up to 1.5 eV too narrow.", "r²SCAN+U+rVV10 can choose the wrong magnetic order, or give one to a crystal that really has none."], "caution": "Some of these results are doubtful; see the notes after them.", "structure": {"cell": {"a": 9.539, "c": 6.813}, "sites": [["Rb", "2a", 0, 0, 0], ["Rb", "4h", 0.1768, 0.6768, 0.5], ["Mn", "2d", 0, 0.5, 0], ["Cl", "2b", 0, 0, 0.5], ["Cl", "4g", 0.1689, 0.6689, 0], ["Cl", "8k", 0.3814, 0.8814, 0.2393]], "relaxed_in": "r²SCAN+U+rVV10 (U = 1.7 eV on Mn)", "starting_structure": "a calculated one from the Alexandria database"}, "values": {"refractive_index_at_long_wavelengths": 1.92, "electronic_permittivity": 3.68, "refractive_index_at_589_nm": 2.17, "refractive_index_at_589_nm_by_polarisation": {"across c": 2.1, "along c": 2.31}, "birefringence_at_long_wavelengths": 0.021, "birefringence_at_589_nm": 0.209, "abbe_number": null, "onset_of_direct_absorption_at_1_per_μm_eV": 1.9, "onset_above_band_gap_eV": 0.05, "onset_of_direct_absorption_at_10_per_μm_eV": 2.65, "direct_absorption_at_589_nm_per_μm": 3.7, "efficiency_of_an_ideal_solar_cell_0.5_μm_thick_by_direct_absorption_percent": 23.4}, "ground_state": {"method": "r²SCAN+U+rVV10", "program": "dft", "energy_above_hull_meV_per_atom": 44, "magnetic_order": "ferromagnetic", "kind_of_order_is_decided_in_this_method": false}, "notes_on_the_results": {"notes": ["Every transition is moved up by 0.88 eV, which makes the least direct gap 1.88 eV, as in HSE06. The band gap in HSE06 is 1.85 eV, and without phonons nothing is absorbed between the two.", "The transition across r²SCAN+U+rVV10's least direct gap, at A, is weak: its Kane energy 2|p|²/m is 0.04 eV, as a mean over polarisations (0.06 across c and 0.00 along c). Several states lie at each end, and the Kane energy is summed over those at one end. The first transition at that point whose mean Kane energy is 1 eV or more lies 0.89 eV higher.", "Some polarisation reaches 1 per μm at 1.88 eV, and at 2.01 eV all of them do, a spread of 0.13 eV. By axis, it is first reached at 1.88 eV across c and 2.01 eV along c.", "Up to 9 eV, the mean ε₂, smoothed by 0.1 eV, has peaks of 4.3 at 2.8 eV, 0.78 at 3.9 eV, 5.5 at 5.1 eV and 1.5 at 7.2 eV.", "Light of 589 nm lies above the direct gap, so the index there is the real part of a complex one, which we haven't tested and which can change fast with the wavelength. The mean index rises by 0.1711 from 656 to 486 nm, for an Abbe number of 6.8, which doesn't count, since the crystal absorbs at or near those wavelengths.", "Sunlight (AM1.5G) offers 18.4 mA/cm² above the band gap of 1.85 eV, of which a film 500 nm thick on a mirror, with no reflection at its front, absorbs 16.4. With only the radiative loss of a perfect absorber with that gap, a film's efficiency would be 23.4%.", "The remaining notes are on the crystal's structure and ground state.", "The magnetic order is undecided, since the lowest states are too close to rank with confidence.", "The gap depends on the order: in r²SCAN+U+rVV10 and on the same k-points, another state, with opposed spins and no net moment, has a gap that is 0.17 eV wider."]}, "run_times": {"this_property": ["HSE06 single point with band energies (22 atoms, 3×3×3 k-mesh, bands at 5 k-points, spin-polarised): 47 s on 16 vCPUs (AMD EPYC).", "r²SCAN+U+rVV10 single point with independent-particle optics (22 atoms, 72 k-points, 36-point k-mesh for the optics, 214 bands, k·p interpolation between the k-points, spin-polarised): 33 s on 16 vCPUs (AMD EPYC).", "r²SCAN+U+rVV10 single point with independent-particle optics (22 atoms, 72 k-points, 1 k-point for the optics, 44 empty bands, spin-polarised): 96 s on 16 vCPUs (Intel Xeon).", "Together these used 47 vCPU-minutes."]}}